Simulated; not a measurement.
{"series": "Binding of NH₃, to give Cu(I) with n × ammonia, at a net charge of +1", "what_changes": "the number of ligands, n", "about": "These values are gathered from the members' own records, and the series may have further members that aren't given here. A pair of members is compared in the methods that have both. The methods disagree on it if two put it in opposite orders, each by more than any stated margin, and it's otherwise too close to tell if one is within that margin. Signs are counted likewise. A percentage is null where the mean size is within the margin. Agreement between methods doesn't show that they're right.", "quantities": [{"quantity": "log₁₀ K of binding, with 12 outer waters", "methods_and_checks": ["Single points in def2-TZVPD and SMD water, with any CCSD(T) in a local approximation (DLPNO) and near its basis limit, on B3LYP-D4's structures and vibrations of the lowest forms that a learned potential proposed, at 25 °C. Any CCSD(T) has ωB97M-V's outer waters. All methods share their arrangements, which scatter by about 6 kJ/mol a solute, so small differences between members may be chance. Against 553 binding constants that were measured, or follow from measured constants, ωB97M-V's values with 12 outer waters were 2.5 powers of ten off on average (50% of their mean size), with a mean error of +1.8. The other methods' average misses were: PBE0-D3(BJ) 3.3, r²SCAN-D4 2.9, CCSD(T) 2.5 (on 131). Between like-charged cases that differ only in the ion or the ligand, the 2741 changes were off by 67% of their measured mean size, and 92% of the 1754 of a power of ten or more had the right sign. Within one oxidation state, the 2708 changes were off by 67% of their measured mean size, and 92% of the 1736 of a power of ten or more had the right sign. The check of ωB97M-V, whose marks were 2 powers of ten, 50% and 85%, was missed."], "members": [{"member": "n = 1", "note": "[Cu(H₂O)₄]⁺ + NH₃ ⇌ [Cu(NH₃)(H₂O)₂]⁺ + 2 H₂O.", "ωB97M-V": 5.5, "PBE0-D3(BJ)": 6.5, "r²SCAN-D4": 6.9, "CCSD(T)": 8.4}, {"member": "n = 2", "note": "[Cu(NH₃)(H₂O)₂]⁺ + NH₃ ⇌ [Cu(NH₃)₂]⁺ + 2 H₂O.", "ωB97M-V": 5.8, "PBE0-D3(BJ)": 5.8, "r²SCAN-D4": 6.0, "CCSD(T)": 8.1}, {"member": "n = 3", "note": "[Cu(NH₃)₂]⁺ + NH₃ + H₂O ⇌ [Cu(NH₃)₃(H₂O)]⁺.", "ωB97M-V": 2.1, "PBE0-D3(BJ)": 0.0, "r²SCAN-D4": 0.1}, {"member": "n = 4", "note": "[Cu(NH₃)₃(H₂O)]⁺ + NH₃ ⇌ [Cu(NH₃)₄]⁺ + H₂O.", "ωB97M-V": -0.5, "PBE0-D3(BJ)": 0.2, "r²SCAN-D4": 0.2}], "agreement": {"margin": 0.5, "all methods": {"on_each_member's_sign": {"agree": 2, "disagree": 0, "too_close_to_tell": 2}, "on_each_pair's_order": {"agree": 4, "disagree": 0, "too_close_to_tell": 2}}, "PBE0-D3(BJ) against ωB97M-V": {"on_each_member's_sign": {"agree": 2, "disagree": 0, "too_close_to_tell": 2}, "on_each_pair's_order": {"agree": 4, "disagree": 0, "too_close_to_tell": 2}, "mean_difference": -0.1, "mean_absolute_difference_as_percent_of_the_mean_size": 27.3, "mean_absolute_difference_in_changes_between_members_as_percent_of_their_mean_size": 44.8}, "r²SCAN-D4 against ωB97M-V": {"on_each_member's_sign": {"agree": 2, "disagree": 0, "too_close_to_tell": 2}, "on_each_pair's_order": {"agree": 4, "disagree": 0, "too_close_to_tell": 2}, "mean_difference": 0.075, "mean_absolute_difference_as_percent_of_the_mean_size": 30.9, "mean_absolute_difference_in_changes_between_members_as_percent_of_their_mean_size": 48.0}, "CCSD(T) against ωB97M-V": {"on_each_member's_sign": {"agree": 2, "disagree": 0}, "on_each_pair's_order": {"agree": 0, "disagree": 0, "too_close_to_tell": 1}, "mean_difference": 2.6, "mean_absolute_difference_as_percent_of_the_mean_size": 46.0, "mean_absolute_difference_in_changes_between_members_as_percent_of_their_mean_size": null}}}, {"quantity": "log₁₀ K of binding, with no outer waters", "methods_and_checks": ["Single points in def2-TZVPD and SMD water, with any CCSD(T) in a local approximation (DLPNO) and near its basis limit, on B3LYP-D4's structures and vibrations of the lowest forms that a learned potential proposed, at 25 °C. Each species' form was chosen by ωB97M-V, allowing for outer waters, and so needn't be its lowest without them, or in another method. Against 553 binding constants that were measured, or follow from measured constants, ωB97M-V's values with no outer waters were 9.3 powers of ten off on average (185% of their mean size), with a mean error of +9.3. The other methods' average misses were: PBE0-D3(BJ) 10.0, r²SCAN-D4 10.1, LC-ωPBE-D3(BJ) 10.4, CCSD(T) 9.1 (on 188). Between like-charged cases that differ only in the ion or the ligand, the 2741 changes were off by 121% of their measured mean size, and 93% of the 1754 of a power of ten or more had the right sign. Within one oxidation state, the 2708 changes were off by 120% of their measured mean size, and 93% of the 1736 of a power of ten or more had the right sign. The check of ωB97M-V, whose marks were 2 powers of ten, 50% and 85%, was missed."], "members": [{"member": "n = 1", "note": "[Cu(H₂O)₄]⁺ + NH₃ ⇌ [Cu(NH₃)(H₂O)₂]⁺ + 2 H₂O.", "ωB97M-V": 9.1, "PBE0-D3(BJ)": 10.1, "r²SCAN-D4": 10.5, "LC-ωPBE-D3(BJ)": 10.6, "CCSD(T)": 11.9}, {"member": "n = 2", "note": "[Cu(NH₃)(H₂O)₂]⁺ + NH₃ ⇌ [Cu(NH₃)₂]⁺ + 2 H₂O.", "ωB97M-V": 8.4, "PBE0-D3(BJ)": 9.4, "r²SCAN-D4": 8.7, "LC-ωPBE-D3(BJ)": 9.7, "CCSD(T)": 10.6}, {"member": "n = 3", "note": "[Cu(NH₃)₂]⁺ + NH₃ ⇌ [Cu(NH₃)₃]⁺.", "ωB97M-V": 0.0, "PBE0-D3(BJ)": 0.1, "r²SCAN-D4": 0.0, "LC-ωPBE-D3(BJ)": 0.6, "CCSD(T)": -2.3}, {"member": "n = 4", "note": "[Cu(NH₃)₃]⁺ + NH₃ ⇌ [Cu(NH₃)₄]⁺.", "ωB97M-V": -1.7, "PBE0-D3(BJ)": -1.6, "r²SCAN-D4": -1.1, "LC-ωPBE-D3(BJ)": -1.4, "CCSD(T)": -3.0}], "agreement": {"margin": 0.5, "all methods": {"on_each_member's_sign": {"agree": 3, "disagree": 1}, "on_each_pair's_order": {"agree": 6, "disagree": 0}}, "PBE0-D3(BJ) against ωB97M-V": {"on_each_member's_sign": {"agree": 3, "disagree": 0, "too_close_to_tell": 1}, "on_each_pair's_order": {"agree": 6, "disagree": 0}, "mean_difference": 0.55, "mean_absolute_difference_as_percent_of_the_mean_size": 11.5, "mean_absolute_difference_in_changes_between_members_as_percent_of_their_mean_size": 8.8}, "r²SCAN-D4 against ωB97M-V": {"on_each_member's_sign": {"agree": 3, "disagree": 0, "too_close_to_tell": 1}, "on_each_pair's_order": {"agree": 6, "disagree": 0}, "mean_difference": 0.575, "mean_absolute_difference_as_percent_of_the_mean_size": 12.0, "mean_absolute_difference_in_changes_between_members_as_percent_of_their_mean_size": 11.0}, "LC-ωPBE-D3(BJ) against ωB97M-V": {"on_each_member's_sign": {"agree": 3, "disagree": 0, "too_close_to_tell": 1}, "on_each_pair's_order": {"agree": 6, "disagree": 0}, "mean_difference": 0.925, "mean_absolute_difference_as_percent_of_the_mean_size": 19.3, "mean_absolute_difference_in_changes_between_members_as_percent_of_their_mean_size": 10.5}, "CCSD(T) against ωB97M-V": {"on_each_member's_sign": {"agree": 3, "disagree": 0, "too_close_to_tell": 1}, "on_each_pair's_order": {"agree": 6, "disagree": 0}, "mean_difference": 0.35, "mean_absolute_difference_as_percent_of_the_mean_size": 44.8, "mean_absolute_difference_in_changes_between_members_as_percent_of_their_mean_size": 46.1}}}, {"quantity": "the product's shortest bond from the centre to that ligand, in Å", "methods_and_checks": ["B3LYP-D4 in C-PCM water, with no outer waters. Each species' form was chosen by ωB97M-V, allowing for outer waters, and so needn't be its lowest without them, or in another method."], "members": [{"member": "n = 1", "note": "In [Cu(NH₃)(H₂O)₂]⁺.", "B3LYP-D4": 1.941}, {"member": "n = 2", "note": "In [Cu(NH₃)₂]⁺.", "B3LYP-D4": 1.919}, {"member": "n = 3", "note": "In [Cu(NH₃)₃]⁺.", "B3LYP-D4": 2.04}, {"member": "n = 4", "note": "In [Cu(NH₃)₄]⁺.", "B3LYP-D4": 2.143}]}]}